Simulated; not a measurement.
{"formula": "Mo3Mn3C", "space_group": "Fd-3m", "property": "magnetic moments under pressure", "method": {"name": "r²SCAN, from cells of slightly less and more volume with the shape and atoms relaxed, at 0 K", "program": "dft", "known_error": "In our tests of r²SCAN on three strongly magnetic metals, the net moment's fall with pressure was within 12% of the measured one in two of them, but three times too small in YFe₂, and in 29 crystals whose d ln m/d ln V was 1 or more, another meta-GGA found no magnetic order in half, and typically differed by a factor of two in the rest."}, "notes": ["r²SCAN can give V, Cr or Mn moments that are too large, or that the real metal lacks, and may then make it far too soft. In one test, on ten metals in which a third or more of the atoms were of those elements and had at least 1 μB, three bulk moduli were 24 to 43% below the measured ones, and the rest within 18%.", "The remaining notes are on the crystal's structure and ground state.", "r²SCAN can give a metal moments that are too large, or that the real one lacks, and can choose the wrong order.", "r²SCAN's large moments on Mn made several metals' volumes over 5% too large in our tests."], "values": {"log_moment_slope_with_log_volume": 1.79, "hydrostatic_bulk_modulus_GPa": 181}, "structure": {"origin_choice": 2, "cell": {"a": 11.318}, "sites": [["Mo", "48f", 0.4372, 0.125, 0.125], ["Mn", "16c", 0, 0, 0], ["Mn", "32e", 0.2089, 0.2089, 0.2089], ["C", "16d", 0.5, 0.5, 0.5]], "relaxed_in": "r²SCAN", "starting_structure": "a calculated one from the Materials Project"}, "ground_state": {"method": "r²SCAN", "program": "dft", "energy_above_hull_meV_per_atom": 11, "magnetic_order": "ferrimagnetic"}, "notes_on_the_results": {"notes": ["With 2% less and more volume (steps of 0.02 in ln V), and the shape and atoms relaxed, in the same magnetic order, the pressure changes by +3.79 and −3.45 GPa, which is a bulk modulus of 181 GPa.", "The integral of the spin density's size, which is 1.50 μB per atom, changes by −3.68% when squeezed and by +3.48% when stretched, so d ln m/d ln V is 1.79. The net moment changes by +0.004 and −0.003 μB per formula unit."]}, "run_times": {"this_property": ["r²SCAN relaxation in a fixed cell, 3 runs (28 atoms, 6×6×6 k-mesh, spin-polarised): from 32 s (2 steps) to 46 s (4 steps) on 16 vCPUs (AMD EPYC), summing to 2.0 min."]}}